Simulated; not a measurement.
{"formula": "Ba3Ru2O7", "space_group": "Cmmm", "property": "electric field gradients and quadrupole couplings", "method": {"name": "r²SCAN+rVV10", "program": "dft", "known_error": "In our tests on 74 crystals, none a known magnet or with a U, 83 quadrupole couplings lay typically 10% from the measured ones, but small ones can be far off, and in four salts with nearly degenerate d orbitals Fe's Mössbauer splittings were mostly 1.6 to 3 times too large."}, "notes": ["The gradients are for atoms at rest. Vzz is the tensor's principal value of largest size. A coupling is the size of eQVzz/h, for the isotope's tabulated quadrupole moment Q (Stone, IAEA, INDC(NDS)-0833, 2021). A site's number counts its element's sites in the structure's order.", "The gradients are those of the magnetic state, whose order, uneven filling of the orbitals or slight distortion can give a site a gradient or an asymmetry that the structure's symmetry forbids. Where it makes a site's atoms differ, the largest is given. An NQR line leaves out the hyperfine field of that order, which would split it.", "The remaining notes are on the crystal's structure and ground state.", "Without a U, r²SCAN+rVV10 can turn an insulating oxide or halide with moments into a metal.", "r²SCAN+rVV10 can give a metal moments that are too large, or that the real one lacks, and can choose the wrong order."], "caution": "Some of these results are doubtful; see the notes after them.", "structure": {"cell": {"a": 4.038, "b": 21.51, "c": 3.958}, "sites": [["Ba", "2a", 0, 0, 0], ["Ba", "4i", 0, 0.1803, 0], ["Ru", "4j", 0, 0.4059, 0.5], ["O", "2c", 0.5, 0, 0.5], ["O", "4i", 0, 0.4054, 0], ["O", "4j", 0, 0.094, 0.5], ["O", "4j", 0, 0.314, 0.5]], "relaxed_in": "r²SCAN+rVV10", "starting_structure": "a calculated one from the Alexandria database"}, "values": {"sites": {"Ba1": {"Vzz_1e21_V_per_m2": 1.74, "asymmetry": 0.72, "isotope": "137Ba", "quadrupole_coupling_size_MHz": 9.91, "highest_NQR_line_MHz": 5.37}, "Ba2": {"Vzz_1e21_V_per_m2": 15.7, "asymmetry": 0.39, "isotope": "137Ba", "quadrupole_coupling_size_MHz": 89.6, "highest_NQR_line_MHz": 45.9}, "Ru": {"Vzz_1e21_V_per_m2": 2.73, "asymmetry": 0.19, "isotope": "101Ru", "quadrupole_coupling_size_MHz": 30.4, "highest_NQR_line_MHz": 9.04}, "O1": {"Vzz_1e21_V_per_m2": 7.98, "asymmetry": 0.04, "Vzz_axis": "along b (towards a neighbouring Ru)", "isotope": "17O", "quadrupole_coupling_size_MHz": 4.94, "highest_NQR_line_MHz": 1.48}, "O2": {"Vzz_1e21_V_per_m2": 10.3, "asymmetry": 0.05, "Vzz_axis": "along c (towards a neighbouring Ru)", "isotope": "17O", "quadrupole_coupling_size_MHz": 6.35, "highest_NQR_line_MHz": 1.9}, "O3": {"Vzz_1e21_V_per_m2": 11.3, "asymmetry": 0.01, "Vzz_axis": "along a (towards a neighbouring Ru)", "isotope": "17O", "quadrupole_coupling_size_MHz": 7.01, "highest_NQR_line_MHz": 2.1}, "O4": {"Vzz_1e21_V_per_m2": 8.45, "asymmetry": 0.12, "Vzz_axis": "along b (towards a neighbouring Ru)", "isotope": "17O", "quadrupole_coupling_size_MHz": 5.23, "highest_NQR_line_MHz": 1.56}}}, "ground_state": {"method": "r²SCAN+rVV10", "program": "dft", "energy_above_hull_meV_per_atom": 65, "magnetic_order": "ferromagnetic", "kind_of_order_is_decided_in_this_method": false}, "notes_on_the_results": {"notes": ["By Löwdin's projections, O2's p orbital along the axis of Vzz holds 1.49 electrons, and the two across it 1.72 each on average; O3's p orbital along the axis of Vzz holds 1.48 electrons, and the two across it 1.72 each on average; O4's p orbital along the axis of Vzz holds 1.50 electrons, and the two across it 1.71 each on average. These counts move charge from anions to cations, so they compare only between sites with like neighbours, and to about 0.03 electron. In our tests such counts followed large changes of a gradient, but not always those of about 10%.", "At Ba1, Ba2 and Ru, a coarser mesh of k-points may change the gradient by up to a quarter, or by 0.04 × 10²¹ V/m² where it is small.", "The remaining notes are on the crystal's structure and ground state.", "Another structure of this formula, one built by analogy with a form of Sr₃Ru₂O₇, in space group I4/mmm, lies 62 meV per atom below the crystal.", "The magnetic order is undecided, since the lowest states are too close to rank with confidence.", "The ground state leaves out spin–orbit coupling, which is strong on Ru, and can change or remove the moments, and with them the order and any gap."]}, "run_times": {"this_property": ["r²SCAN+rVV10 single point with electric field gradients, 2 runs (12 atoms, spin-polarised): 28 s (528 k-points) and 49 s (1,024 k-points) on 16 vCPUs (AMD EPYC).", "r²SCAN+rVV10 single point (12 atoms, 528 k-points, spin-polarised): 33 s on 16 vCPUs (AMD EPYC).", "Together these used 29 vCPU-minutes."]}}